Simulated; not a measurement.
{"formula": "GdUH2I4", "space_group": "P-6m2", "property": "magnetic ground state among collinear orders", "method": {"name": "r²SCAN+rVV10", "program": "dft", "known_error": "On compounds of Ce, Yb and the actinides in our tests, it told rightly whether a magnet has a net moment or is an antiferromagnet in 29 of 41, and gave moments to 30 of 43 that have no magnetic order."}, "notes": ["The moments are spins alone, and a site's is that within a sphere whose radius is about 0.4 of its atom's shortest bond.", "The values with spin–orbit coupling rest on a further run, with no atom moved and the spins started along c. All the others leave it out. A small change in an actinide's spin doesn't show that the coupling matters little.", "A partly filled 5f shell has several states in r²SCAN, and a calculation can end in one that is up to 0.1 eV per atom above the lowest, with another gap and another ranking of the magnetic orders.", "The moments on uranium are the spins alone, without the orbital moment, which opposes the spin and is usually as large or larger. The real moments on uranium, and their order, may be quite different, or they may vanish.", "r²SCAN puts the filled 5f levels of uranium too high and the empty ones too low, so the real gap may be much wider than r²SCAN's, as it was by 1.5 to 2 eV in our tests of three dioxides.", "The ground state's two gaps alone don't show whether spin–orbit coupling has inverted the bands.", "With spin–orbit coupling a gap in r²SCAN+rVV10 is usually too narrow, unless the bands are inverted, so it needn't be nearer the real one than the gap without."], "caution": "Some of these results are doubtful; see the notes after them.", "values": {"magnetic_order": "ferrimagnetic", "kind_of_order_is_decided_in_this_method": false, "net_moment_μB_per_formula_unit": 3.0, "magnetisation_T": 0.16, "site_moments_μB": {"Gd": [6.9, -6.9], "U": 2.36}, "with_spin_orbit": {"sizes_of_spin_moments_μB": {"Gd": 6.87, "U": 2.23}, "net_spin_moment_μB_per_formula_unit": 2.89}, "without_it_on_the_same_k_points": {"sizes_of_spin_moments_μB": {"Gd": 6.9, "U": 2.36}, "net_spin_moment_μB_per_formula_unit": 3.0}}, "structure": {"cell": {"a": 4.056, "c": 15.498}, "sites": [["Gd", "1a", 0, 0, 0], ["U", "1b", 0, 0, 0.5], ["H", "1c", "1/3", "2/3", 0], ["H", "1f", "2/3", "1/3", 0.5], ["I", "2h", "1/3", "2/3", 0.3585], ["I", "2i", "2/3", "1/3", 0.1363]], "relaxed_in": "r²SCAN+rVV10", "starting_structure": "a calculated one from the Open Quantum Materials Database"}, "ground_state": {"method": "r²SCAN+rVV10", "program": "dft", "energy_above_hull_meV_per_atom": 1}, "notes_on_the_results": {"notes": ["By their coarse meshes of k-points, the list's energies can be several meV off.", "The magnetic order is undecided, since the lowest states are too close to rank with confidence. One of them has a net moment of 7.0 μB per formula unit, and the values are for another. Gd spins are opposed in 2/3 of the Gd–Gd pairs at 4.06 Å.", "This is the lowest state found from nine collinear starts. The list's distances and energies, per Gd or U atom, are from rougher runs with fewer k-points, on the structure relaxed from parallel spins. With the two compared states relaxed and with the full k-points, this state lies 12.9 meV per Gd or U atom below parallel spins. The list leaves out further states, from +5.5 up.", "In its magnetic order, a distortion shifts atoms by up to 0.02 Å, which is averaged out in the structure that is given."]}}